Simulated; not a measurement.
{"step": "Al–O + H₂ → Al–H + H–O", "site": "one of the stack's own Al–O bonds", "place": "1.1 Å into the amorphous Al₂O₃ from interface 1, orthorhombic Hf₀.₅Zr₀.₅O₂(100) under amorphous Al₂O₃", "stack": "orthorhombic Hf₀.₅Zr₀.₅O₂(100) on amorphous Al₂O₃", "series": ["the step X–Y + H₂ → X–H + H–Y (X and Y are the bond's own atoms), at the bonds of one interface in a stack of orthorhombic Hf₀.₅Zr₀.₅O₂(100) on amorphous Al₂O₃, at interface 1, orthorhombic Hf₀.₅Zr₀.₅O₂(100) under amorphous Al₂O₃"], "model": "The clean cell has 285 atoms and is 11.3 × 11.3 Å in the plane. It repeats 13 Å of orthorhombic Hf₀.₅Zr₀.₅O₂ and 11 Å of amorphous Al₂O₃, with no vacuum. The periodic stack has 13 Å of orthorhombic Hf₀.₅Zr₀.₅O₂(100), at its own lattice, and 11 Å of amorphous Al₂O₃, with two abrupt interfaces and no hydrogen. The crystal's longest axis is normal to the interfaces, so it is polarised along them, and not across them. The glass was melted and quenched between the crystal's faces, with springs to keep the crystal whole, on the learned potential NEP89, and then annealed on the learned potential PET-MAD, while a restraint kept the layers from polarising along the normal. This one was chosen from 8 that r²SCAN relaxed, by their energies, gaps, built-in fields and odd coordinations. It was made with Hf, of which Zr then replaced half, in an ordered pattern. r²SCAN aged it by keeping whichever of 322 local disturbances lowered it, and relaxed its atoms and its period. The disorder of so small a cell leaves a built-in field of about 0.3 V/nm in the orthorhombic Hf₀.₅Zr₀.₅O₂, in r²SCAN. It is one model of many possible local structures.", "method": "Plane-wave PAW DFT in our DFT code, with waves that fade out about a cutoff of 510 eV and end at 561, the one k-point (¼, ¼, ¼) and 0.01 eV of Gaussian smearing. A model of springs sketched routes for this step, with its possible partners and the sides from which they meet. A learned potential followed those, and proposed 2 routes. The meta-GGA r²SCAN took a single point at each one's top, and relaxed the ends of each, with all atoms free in a fixed lattice. It ran a climbing-image nudged elastic band of five inner images on 2 of them, and the one with about the lowest top is given, with a preference for the named bonds and for low ends. The screened hybrid HSE06 then relaxed that route's ends and band again. The values in the double range-separated hybrid HISS are single points on HSE06's structures. The values in r²SCAN+rVV10 and the GGA RPBE are single points on r²SCAN's structures. The periodic images of each stage's fitted dipole are removed by this study's own model of layered dielectrics. Every functional's start, top and end were solved with a search for lower electronic states. This is one step at one site of one model, and another mechanism can be lower. The energies have no vibrations, tunnelling or temperature.", "known_errors": "Against 10 measured activation energies of H₂'s reaction with dangling bonds and of the H's loss, with zero-point terms, HSE06 was 0.35 eV off on average (16% of their size). That missed our marks, but beat predicting no change between like cases. The others' mean misses were: HISS 0.36 eV (17%), r²SCAN 0.39 eV (18%). At the Si and Ge of a channel, its barriers counted from H₂ in the gas were on average 0.33 eV too low (21%), and its energies to free an H atom 0.48 eV too high (18%). Some of the measured barriers count from H₂ dissolved in the oxide, which could move that first error by 0.1 eV (6%) either way. Those are all in Si, SiGe, SiC or SiO₂, and no other material's, passivant's or step's energy was checked. In 162 cases drawn at random, a wider search from another seed found a top over 0.1 eV lower in r²SCAN for 11, by up to 1.05 eV (65% of its barrier). In 124 cases, VASP's r²SCAN barrier on the same structures differed by 0.01 eV on average (0.9%).", "notes": ["In r²SCAN the program warned that an end may lie above its minimum, which would make the barrier from it too low."], "conventions": "The reaction energy is the end's less the start's. Each is this route's own local minimum, with the reactants or the products side by side, and their lowest form can lie well under it. Atoms keep their numbers in the clean stack, but for added ones and the site's own H, which follow those, and z runs across the layers. Each near atom is given in one periodic image, so a bond may cross the cell's edge. An IAO charge is an atom's charge in our DFT code's intrinsic atomic orbitals.", "bonds_in_HSE06": {"broken": ["Al188–O223", "H286–H287"], "formed": ["Al188–H286", "O223–H287"]}, "barrier_eV": {"HSE06": 0.59, "HISS": 0.7, "r²SCAN": 0.71, "r²SCAN+rVV10": 0.72, "RPBE": 0.58}, "reverse_barrier_eV": {"HSE06": 0.45, "HISS": 0.56, "r²SCAN": 0.39, "r²SCAN+rVV10": 0.39, "RPBE": 0.19}, "reaction_energy_eV": {"HSE06": 0.14, "HISS": 0.13, "r²SCAN": 0.32, "r²SCAN+rVV10": 0.33, "RPBE": 0.39}, "eV over the neutral site alone and H₂ in the gas": {"start": {"HSE06": 1.96, "HISS": 1.94, "r²SCAN": 1.9, "r²SCAN+rVV10": 1.77, "RPBE": 2.3}, "top": {"HSE06": 2.55, "HISS": 2.64, "r²SCAN": 2.61, "r²SCAN+rVV10": 2.49, "RPBE": 2.88}, "end": {"HSE06": 2.11, "HISS": 2.08, "r²SCAN": 2.22, "r²SCAN+rVV10": 2.11, "RPBE": 2.69}}, "agreement_of_the_functionals": {"spread_of_the_barrier": "0.14 eV, or 24% of HSE06's barrier", "all_give_the_reaction_energy_one_sign": true}, "paths": {"HSE06": {"distance_along_it_angstrom": [0.0, 1.02, 2.27, 3.72, 5.16, 6.32, 7.49], "uncorrected_energy_eV": [0.0, 0.01, 0.29, 0.53, 0.6, 0.15, 0.15], "lengths_angstrom": {"Al188–O223": [2.01, 2.01, 2.46, 2.91, 3.06, 3.0, 2.94], "Al188–H286": [2.82, 3.3, 2.76, 1.82, 1.75, 1.76, 1.77], "O223–H287": [2.41, 1.85, 1.64, 1.05, 0.99, 1.0, 1.01], "H286–H287": [0.75, 0.74, 0.76, 1.07, 1.23, 2.11, 2.19]}}, "r²SCAN": {"distance_along_it_angstrom": [0.0, 1.01, 2.59, 3.84, 5.11, 6.15, 7.33], "uncorrected_energy_eV": [0.0, 0.01, 0.42, 0.63, 0.72, 0.29, 0.32], "lengths_angstrom": {"Al188–O223": [2.01, 2.0, 2.64, 2.93, 3.07, 3.0, 2.95], "Al188–H286": [2.82, 3.29, 2.56, 1.83, 1.75, 1.76, 1.76], "O223–H287": [2.41, 1.85, 1.62, 1.08, 0.99, 1.0, 1.01], "H286–H287": [0.74, 0.74, 0.76, 1.03, 1.27, 2.11, 2.2]}}}, "hydrogen's_vibrations_in_r²SCAN": {"moving_atoms_with_all_others_held": ["H286", "H287"], "harmonic_modes_per_cm": {"start": [300, 555, 750, 1063, 1182, 4273], "top": ["402i", 964, 1321, 1420, 1639, 3053], "end": [934, 1000, 1328, 1345, 1500, 2683], "H₂ in the gas": [4437]}, "zero_point_energy_to_add_eV": {"barrier": {"H": 0.017, "D": 0.012}, "top_over_H₂_in_the_gas": {"H": 0.25, "D": 0.17}, "reverse_barrier": {"H": -0.024, "D": -0.017}, "reaction_energy": {"H": 0.041, "D": 0.029}}}, "rates": {"about": "Estimates as (kT/h) exp(−barrier/kT), with any zero-point term above, and with no entropy or tunnelling. They are for atoms that already lie as at that end, so the supply of a reactant isn't in them. A barrier under 0.15 eV has none, nor has a path with no top between its ends, or an end that is held or that lies over a dip. The isotope ratio is from the harmonic partition functions of the modes above. An error of 0.1 eV is a factor of 18 at 125 °C, and of 6 at 400 °C.", "forward at 125 °C": {"log10_per_second": {"HSE06": 5.2, "HISS": 3.8, "r²SCAN": 3.7, "r²SCAN+rVV10": 3.6, "RPBE": 5.4}, "spread_in_decades": 1.8, "rate_over_that_with_D_for_every_moving_H": 1.3}, "forward at 400 °C": {"log10_per_second": {"HSE06": 8.6, "HISS": 7.8, "r²SCAN": 7.7, "r²SCAN+rVV10": 7.6, "RPBE": 8.7}, "spread_in_decades": 1.1, "rate_over_that_with_D_for_every_moving_H": 1.5}, "reverse at 125 °C": {"log10_per_second": {"HSE06": 7.5, "HISS": 6.1, "r²SCAN": 8.3, "r²SCAN+rVV10": 8.3, "RPBE": 10.8}, "spread_in_decades": 4.7, "rate_over_that_with_D_for_every_moving_H": 1.3}, "reverse at 400 °C": {"log10_per_second": {"HSE06": 10.0, "HISS": 9.1, "r²SCAN": 10.4, "r²SCAN+rVV10": 10.4, "RPBE": 11.9}, "spread_in_decades": 2.8, "rate_over_that_with_D_for_every_moving_H": 1.3}}, "electrons_in_HSE06": {"gap of orthorhombic Hf₀.₅Zr₀.₅O₂, eV": 5.57, "start": {"iao_charges": {"H286": 0.03, "H287": 0.05, "Al188": 1.22, "O223": -0.9}, "localised orbitals over the valence edge of orthorhombic Hf₀.₅Zr₀.₅O₂": [{"eV": 0.31, "spin": "both", "filling": 1.0, "largest_shares": {"O223": 0.25, "O146": 0.16, "O235": 0.09, "O122": 0.07}}]}, "top": {"iao_charges": {"H286": -0.29, "H287": 0.34, "Al188": 1.13, "O223": -0.78}, "localised orbitals over the valence edge of orthorhombic Hf₀.₅Zr₀.₅O₂": [{"eV": 0.46, "spin": "both", "filling": 1.0, "largest_shares": {"H286": 0.18, "O224": 0.12, "O208": 0.07, "O223": 0.06}}]}, "end": {"iao_charges": {"H286": -0.28, "H287": 0.37, "Al188": 1.11, "O223": -0.8}, "localised orbitals over the valence edge of orthorhombic Hf₀.₅Zr₀.₅O₂": [{"eV": 0.62, "spin": "both", "filling": 1.0, "largest_shares": {"H286": 0.39, "O223": 0.1, "O143": 0.1}}]}}, "ends_in_HSE06": {"start": [{"atom": "H286", "bonds_angstrom": {"H287": 0.746, "Hf50": 2.166}, "bond_angles_degrees": [81.0]}, {"atom": "H287", "bonds_angstrom": {"H286": 0.746}}, {"atom": "Al188", "bonds_angstrom": {"O143": 1.832, "O146": 1.838, "O265": 1.888, "O219": 1.976, "O139": 2.005, "O223": 2.014}}, {"atom": "O223", "bonds_angstrom": {"Al172": 1.752, "Al196": 1.785, "Al188": 2.014}, "bond_angles_degrees": [97.1, 123.8, 139.0]}], "end": [{"atom": "H286", "bonds_angstrom": {"Al188": 1.766, "Hf50": 2.006}, "bond_angles_degrees": [107.3]}, {"atom": "H287", "bonds_angstrom": {"O223": 1.007}}, {"atom": "Al188", "bonds_angstrom": {"H286": 1.766, "O265": 1.828, "O143": 1.834, "O146": 1.93, "O139": 1.964, "O219": 1.964}}, {"atom": "O223", "bonds_angstrom": {"H287": 1.007, "Al172": 1.769, "Al196": 1.85}, "bond_angles_degrees": [99.2, 104.5, 146.1]}]}, "near_atoms_in_HSE06_angstrom": {"start": {"H287": [-1.17, -0.7, -1.62], "O223": [0.06, -0.21, 0.39], "H286": [-0.65, -0.74, -1.08], "Al172": [-1.42, 0.72, 0.39], "O146": [1.36, 1.8, 0.81], "Al196": [0.67, -1.77, 1.0], "Al188": [1.8, 0.46, -0.37], "O219": [2.47, -0.91, 0.89], "O261": [-1.91, 1.37, -1.3], "O140": [1.01, -2.78, -0.6], "O139": [1.18, 1.84, -1.67], "O217": [-1.59, 2.41, 0.97], "Hf50": [0.46, -1.67, -2.7], "O143": [1.92, -0.73, -1.76], "O235": [-1.17, -2.78, -1.98], "Al170": [0.91, 3.24, -0.29], "O236": [-0.83, -2.84, 1.09], "O274": [-3.3, -1.04, -1.41], "O241": [0.9, -1.56, 2.81], "O122": [-0.45, -0.07, -3.46], "O228": [-2.73, -0.09, 1.27], "Al175": [1.92, 1.94, 2.49], "Al167": [-0.65, -3.74, -0.56], "O242": [0.41, 2.46, 3.33], "O265": [3.49, 0.95, -1.04], "Zr41": [-3.02, -2.6, -2.87]}, "top, those over 0.1 Å from the start": {"H287": [0.0, 0.0, 0.0], "O223": [-0.58, -0.4, 0.69], "H286": [0.48, -0.1, -1.13], "Al172": [-2.08, 0.45, 0.15], "O146": [1.3, 1.61, 0.65], "Al196": [0.54, -1.81, 1.06], "Al188": [2.04, 0.49, -0.61], "O219": [2.35, -0.85, 0.84], "O261": [-1.95, 1.44, -1.45], "O140": [1.04, -2.76, -0.49], "O139": [1.38, 1.91, -1.85], "O217": [-1.81, 2.22, 0.89], "Hf50": [0.68, -1.52, -2.53], "O143": [2.45, -0.89, -1.75], "O235": [-1.05, -2.5, -1.85], "O236": [-0.85, -3.0, 1.17], "O274": [-3.07, -0.81, -1.11], "O122": [-0.38, -0.07, -3.38], "O228": [-3.17, -0.19, 1.38], "Al175": [1.82, 1.82, 2.37], "O242": [0.3, 2.3, 3.23], "O265": [3.7, 1.18, -1.13], "Zr41": [-2.88, -2.54, -2.78]}, "end, those over 0.1 Å from the start": {"H287": [0.28, 0.53, 1.03], "O223": [-0.4, -0.21, 1.06], "H286": [0.35, -0.3, -0.99], "Al172": [-1.78, 0.65, 0.36], "O146": [1.26, 1.6, 0.72], "Al188": [1.94, 0.39, -0.63], "O219": [2.34, -0.86, 0.82], "O140": [1.03, -2.79, -0.48], "O139": [1.29, 1.84, -1.79], "O217": [-1.73, 2.36, 0.96], "Hf50": [0.6, -1.56, -2.54], "O143": [2.37, -0.96, -1.79], "O235": [-1.11, -2.53, -1.85], "O274": [-3.27, -0.98, -1.33], "O241": [0.9, -1.65, 2.87], "O228": [-3.04, -0.08, 1.31], "Al175": [1.88, 1.86, 2.43], "O242": [0.35, 2.36, 3.27], "O265": [3.57, 1.05, -1.11], "Zr41": [-2.95, -2.54, -2.82]}}, "other_routes_in_r²SCAN": ["Its top lies 0.16 eV over the given one's."], "run_times": ["r²SCAN relaxation in our DFT code (285 atoms): 179 s on 16 vCPUs (AMD EPYC).", "r²SCAN single point with a search for lower states in our DFT code, 4 runs (285 to 287 atoms): 318 to 678 s each on 16 vCPUs (AMD EPYC, AMD EPYC 9755, Intel Xeon).", "sketches of the reaction's routes from a model of springs: 5 s on 2 vCPUs (AMD EPYC).", "searches for saddles and their ends with a learned potential, and not DFT (287 atoms): 54 s on one shared H100.", "r²SCAN single point in our DFT code, 2 runs (287 atoms): 66 to 122 s each on 16 vCPUs (AMD EPYC 9R45, Intel Xeon).", "r²SCAN relaxation of a reaction's end in our DFT code, 4 runs (287 atoms): 157 to 283 s each on 16 vCPUs (AMD EPYC, Intel Xeon, Intel Xeon 6975P-C).", "r²SCAN elastic band in our DFT code, 2 runs (287 atoms): 1,674 to 1,849 s each on 16 vCPUs (AMD EPYC, Intel Xeon).", "HSE06 relaxation in our DFT code (285 atoms): 685 s on 16 vCPUs (AMD EPYC).", "HSE06 single point with a search for lower states in our DFT code (285 atoms): 51 s on one H200.", "HSE06 relaxation of a reaction's end in our DFT code, 2 runs (287 atoms): 760 to 810 s each on 16 vCPUs (AMD EPYC, Intel Xeon).", "HSE06 elastic band in our DFT code (287 atoms): 3,932 s on 32 vCPUs (AMD EPYC).", "HSE06 single point with a search for lower states in our DFT code, 3 runs (287 atoms): 53 to 55 s each on one H100.", "HISS single point with a search for lower states in our DFT code, 3 runs (287 atoms): 71 to 72 s each on one H100.", "HISS single point with a search for lower states in our DFT code (285 atoms): 72 s on one H200.", "RPBE single point with a search for lower states in our DFT code, 4 runs (285 to 287 atoms): 166 to 249 s each on 16 vCPUs (Intel Xeon).", "r²SCAN+rVV10 single point with a search for lower states in our DFT code, 4 runs (285 to 287 atoms): 161 to 335 s each on 16 vCPUs (AMD EPYC, Intel Xeon).", "r²SCAN displacements of hydrogen in our DFT code, 3 runs (287 atoms): 846 to 986 s each on 16 vCPUs (AMD EPYC 9755, Intel Xeon, Intel Xeon 6975P-C)."]}